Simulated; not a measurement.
{"formula": "BaAu2GeSe2S2", "space_group": "C2", "property": "refractive index and optical absorption", "method": {"name": "r²SCAN+rVV10 by independent particles, moved to HSE06's gap, without excitons, local fields, phonons or spin–orbit coupling", "program": "dft", "known_error": "In our tests on 54 crystals with direct gaps over 1.2 eV, it missed the refractive index measured below the gap by 3% on average, while Abbe numbers were about a quarter too high, and absorption near the edge was often only half the measured."}, "notes": ["If p, d or f levels of Au form a band edge, spin–orbit coupling mixes them, which can brighten a weak or forbidden transition, though not one that parity forbids, and can shrink the spread between polarisations.", "The onsets share the error of HSE06's gap. In our tests on 150 semiconductors to which it gave 1 to 4 eV, HSE06 missed the measured gap by 0.3 eV on average, and was up to about 1 eV too narrow in ionic ones.", "Coordinates of k are in the reciprocal axes of the conventional cell."], "caution": "Some of these results are doubtful; see the notes after them.", "values": {"refractive_index_at_long_wavelengths": 2.64, "electronic_permittivity": 6.98, "refractive_index_at_589_nm": 2.9, "refractive_index_at_589_nm_by_polarisation": {"nearly perpendicular to the bc plane": 2.76, "along b": 2.95, "at 5° from c": 3.0}, "birefringence_at_long_wavelengths": 0.197, "birefringence_at_589_nm": 0.241, "abbe_number": null, "onset_of_direct_absorption_at_1_per_μm_eV": 2.45, "onset_above_band_gap_eV": 1.03, "onset_of_direct_absorption_at_10_per_μm_eV": 2.95, "direct_absorption_at_589_nm_per_μm": 0.44, "efficiency_of_an_ideal_solar_cell_0.5_μm_thick_by_direct_absorption_percent": 13.6}, "structure": {"cell": {"a": 10.296, "b": 7.807, "c": 6.536, "beta": 127.5}, "sites": [["Ba", "2a", 0, 0, 0], ["Au", "4c", 0.1781, 0.4825, 0.16], ["Ge", "2b", 0, 0.487, 0.5], ["Se", "4c", 0.1684, 0.6654, 0.4557], ["S", "4c", 0.1619, 0.3191, 0.8477]], "relaxed_in": "r²SCAN+rVV10", "starting_structure": "a calculated one from the Open Quantum Materials Database"}, "ground_state": {"method": "r²SCAN+rVV10", "program": "dft", "energy_above_hull_meV_per_atom": 29, "magnetic_order": "none"}, "notes_on_the_results": {"notes": ["Every transition is moved up by 0.48 eV, which makes the least direct gap 1.42 eV, as in HSE06. That is also its band gap.", "The transition across r²SCAN+rVV10's least direct gap, at the zone-boundary point k = (1, 0, 0), is weak: its Kane energy 2|p|²/m is 0.14 eV, as a mean over polarisations. The first transition at that point whose mean Kane energy is 1 eV or more lies 1.57 eV higher.", "Direct absorption that is under 1 per μm, but can still matter in a thick piece, begins at the least direct gap of 1.42 eV.", "Some polarisation reaches 1 per μm at 2.33 eV, and at 2.51 eV all of them do, a spread of 0.17 eV. The first polarisation lies at 61° from a and the last along b, 90° apart.", "Up to 8 eV, the mean ε₂, smoothed, has peaks of 8.1 at 4.2 eV and 8.6 at 6.1 eV.", "Light of 589 nm lies above the direct gap, so the index there is the real part of a complex one, which we haven't tested and which can change fast with the wavelength. The mean index rises by 0.3300 from 656 to 486 nm, for an Abbe number of 5.8, which doesn't count, since the crystal absorbs at or near those wavelengths.", "Sunlight (AM1.5G) offers 32.0 mA/cm² above the band gap of 1.42 eV, of which a film 500 nm thick on a mirror, with no reflection at its front, absorbs 13.5. With only the radiative loss of a perfect absorber with that gap, a film's efficiency would be 13.6%.", "The remaining notes are on the crystal's structure and ground state.", "At its size, the gap in r²SCAN+rVV10 is typically 20 to 40% too narrow, by our tests, and can be under half the real one."]}, "run_times": {"this_property": ["HSE06 single point with band energies (8 atoms, 80 k-points, bands at 1 k-point): 36 s on 16 vCPUs (AMD EPYC).", "r²SCAN+rVV10 single point with independent-particle optics, 2 runs (8 atoms, 180 k-points): 51 s (1 k-point for the optics, 18 empty bands) and 8.9 min (44 empty bands) on 4 vCPUs (AMD EPYC).", "Together these used 49 vCPU-minutes."]}}